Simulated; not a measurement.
{"formula": "SrEuTiO4", "space_group": "I4mm", "property": "orbital make-up of the electronic states", "method": {"name": "r²SCAN, with Löwdin's projections of the states", "program": "our DFT code", "known_error": "In our tests on 61 crystals, our DFT code and VASP agreed within 0.05 eV on a centre and 1 point on a share nine times in ten, but another choice of orbitals often changes a share by 10 to 60% of itself, and typically moves a centre by 0.1 eV, or by 0.3 for an early metal's d and 0.7 for a metal's p."}, "notes": ["Our DFT code projects the states on free atoms' orbitals, made orthogonal by Löwdin's method, and our own script averages over energy, so counts and shares are approximate.", "A shell's centre is the mean energy of the middle 80% of its filled states, over all its element's atoms, and its marks are the means around their 10% and 90% points. Its count includes its share of the bonds, so a formally empty shell has one too.", "What a shell has below the lowest energy that is counted, as in the 2s bands of N, O and F, is left out, so its count can be short.", "Energies are from the valence-band top, and states are counted down to −12 eV. A shell may have gaps between its marks, so its centre is a mean and needn't be a level. Weight in a distant band can pull a mark far out, and the centre too.", "The shares of the highest filled and the lowest empty state are means over any states that are degenerate with them. Those within 0.3 eV can differ, since a flatter band nearby can outweigh that state.", "Most metals' empty p shells aren't projected on, so their neighbours' counts and shares take in part of that weight.", "The empty d shell of Sr is projected on for the shares, and not for the counts.", "The d shells of Sr and Eu are wide enough to take in part of the neighbours' states, so their weight in the filled states can be too high.", "These states are calculated without spin–orbit coupling, which would split Eu 4f.", "The remaining notes are on the crystal's structure and ground state.", "r²SCAN can make the volume of a compound of divalent Eu 5% too small.", "r²SCAN puts europium's filled 4f states too high, so the real gap may be much wider than r²SCAN's.", "r²SCAN can choose the wrong magnetic order, or give one to a crystal that really has none."], "structure": {"cell": {"a": 3.887, "c": 12.443}, "sites": [["Sr", "2a", 0, 0, 0], ["Eu", "2a", 0, 0, 0.2885], ["Ti", "2a", 0, 0, 0.6454], ["O", "2a", 0, 0, 0.4841], ["O", "2a", 0, 0, 0.8057], ["O", "4b", 0, 0.5, 0.1475]], "relaxed_in": "r²SCAN", "starting_structure": "a calculated one, made by putting other elements into a structure from the Materials Project or the Crystallography Open Database and relaxing it with the learned potential PET-OMat"}, "values": {"filled_shells": {"Eu 5d": {"electrons_per_atom": 0.9, "centre_eV": -4.9, "lower_mark_eV": -6.5, "upper_mark_eV": -3.2}, "Eu 4f": {"electrons_per_atom": 6.8, "centre_eV": -0.13, "lower_mark_eV": -0.2, "upper_mark_eV": 0.0}, "Ti 3d": {"electrons_per_atom": 2.0, "centre_eV": -5.77, "lower_mark_eV": -7.1, "upper_mark_eV": -2.4}, "O 2p": {"electrons_per_atom": 5.0, "centre_eV": -4.76, "lower_mark_eV": -6.6, "upper_mark_eV": -3.4}}, "shares_within_0.3_eV_of_the_valence_band_top_percent": {"Eu 4f": 96, "Ti 3d": 2, "O 2p": 1}, "shares_within_0.3_eV_of_the_conduction_band_bottom_percent": {"Ti 3d": 48, "Eu 4f": 46, "O 2p": 4, "Eu 5d": 1, "Sr 4d": 1}, "shares_of_the_highest_filled_state_percent": {"Eu 4f": 96, "Ti 3d": 3, "O 2p": 1}, "shares_of_the_lowest_empty_state_percent": {"Eu 4f": 83, "Ti 3d": 16, "O 2p": 1, "Sr 4d": 1}}, "ground_state": {"method": "r²SCAN", "program": "our DFT code", "energy_above_hull_meV_per_atom": 0, "magnetic_order": "antiferromagnetic"}, "run_times": {"this_property": ["Our DFT code, r²SCAN single point with density of states, 2 runs (14 atoms, 6×6×6 k-mesh, 1,210-point k-mesh for the density of states, spin-polarised): 2.2 to 3.2 min each on 16 vCPUs (Intel Xeon).", "Of these, the runs added for the analysis of the shells (methods run: r²SCAN) used 51 vCPU-minutes.", "Of these, the runs added for the analysis of the band edges (methods run: r²SCAN) used 36 vCPU-minutes.", "A calculation may also rest on runs that weren't added for it."]}}